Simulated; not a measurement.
{"formula": "EuTa2O6", "space_group": "P4/mmm", "property": "electric field gradients and quadrupole couplings", "method": {"name": "r²SCAN", "program": "dft", "known_error": "In our tests on 74 crystals, none a known magnet or with a U, 83 quadrupole couplings lay typically 10% from the measured ones, but small ones can be far off, and in four salts with nearly degenerate d orbitals Fe's Mössbauer splittings were mostly 1.6 to 3 times too large."}, "notes": ["The gradients are for atoms at rest. Vzz is the tensor's principal value of largest size. A coupling is the size of eQVzz/h, for the isotope's tabulated quadrupole moment Q (Stone, IAEA, INDC(NDS)-0833, 2021). A site's number counts its element's sites in the structure's order.", "Spin–orbit coupling is left out, which can move the gradients at and beside Eu and Ta. In our tests it moved some heavy elements' by next to nothing, and Bi's in Bi₂Se₃ by over half.", "We haven't compared a gradient at Eu with measurement, so the known error doesn't cover it.", "The gradients are those of the magnetic state, whose order, uneven filling of the orbitals or slight distortion can give a site a gradient or an asymmetry that the structure's symmetry forbids. Where it makes a site's atoms differ, the largest is given. An NQR line leaves out the hyperfine field of that order, which would split it.", "The remaining notes are on the crystal's structure and ground state.", "A real form can lie above another if it is made at high pressure or temperature. DFT can also misrank two forms, as r²SCAN puts rutile above anatase, and hcp Co above bcc.", "r²SCAN can make the volume of a compound of divalent Eu 5% too small.", "r²SCAN can choose the wrong magnetic order in a metal."], "caution": "Some of these results are doubtful; see the notes after them.", "values": {"sites": {"Eu": {"Vzz_1e21_V_per_m2": -1.26, "asymmetry": 0.0, "isotope": "151Eu", "quadrupole_coupling_size_MHz": 27.4, "highest_NQR_line_MHz": 8.22}, "Ta": {"Vzz_1e21_V_per_m2": -1.38, "asymmetry": 0.0, "isotope": "181Ta", "quadrupole_coupling_size_MHz": 106, "highest_NQR_line_MHz": 22.7}, "O1": {"Vzz_1e21_V_per_m2": 2.51, "asymmetry": 0.0, "Vzz_axis": "along c (towards a neighbouring Ta)", "isotope": "17O", "quadrupole_coupling_size_MHz": 1.55, "highest_NQR_line_MHz": 0.465}, "O2": {"Vzz_1e21_V_per_m2": 0.66, "asymmetry": 0.0, "Vzz_axis": "along c (towards a neighbouring Ta)", "isotope": "17O", "quadrupole_coupling_size_MHz": 0.407, "highest_NQR_line_MHz": 0.122}, "O3": {"Vzz_1e21_V_per_m2": 2.2, "asymmetry": 0.51, "Vzz_axis": "at right angles to c (towards a neighbouring Ta)", "isotope": "17O", "quadrupole_coupling_size_MHz": 1.36, "highest_NQR_line_MHz": 0.39}}}, "structure": {"cell": {"a": 3.932, "c": 7.954}, "sites": [["Eu", "1a", 0, 0, 0], ["Ta", "2h", 0.5, 0.5, 0.2599], ["O", "1c", 0.5, 0.5, 0], ["O", "1d", 0.5, 0.5, 0.5], ["O", "4i", 0, 0.5, 0.2299]], "relaxed_in": "r²SCAN", "starting_structure": "a calculated one from the Materials Project"}, "ground_state": {"method": "r²SCAN", "program": "dft", "energy_above_hull_meV_per_atom": 22, "magnetic_order": "antiferromagnetic"}, "notes_on_the_results": {"notes": ["By Löwdin's projections, O1's p orbital along the axis of Vzz holds 1.63 electrons, and the two across it 1.69 each on average; O2's p orbital along the axis of Vzz holds 1.61 electrons, and the two across it 1.65 each on average; O3's p orbital along the axis of Vzz holds 1.61 electrons, and the two across it 1.68 each on average. These counts move charge from anions to cations, so they compare only between sites with like neighbours, and to about 0.03 electron. In our tests an imbalance of under 0.2 electron followed the gradient poorly.", "At Eu and Ta, a coarser mesh of k-points may change the gradient by up to a quarter, or by 0.04 × 10²¹ V/m² where it is small.", "The remaining notes are on the crystal's structure and ground state.", "The crystal lies 22 meV per atom above another structure of this formula, a measured one (COD 9015926) in space group Pnma.", "r²SCAN puts europium's filled 4f states too high, which often closes a gap. In that functional the crystal's electrons nearly fill whole bands, so the real one may well be a semiconductor.", "Spin–orbit coupling takes the ground state's density of states at the Fermi level from 0.26 to 0.00 per eV per atom."]}, "run_times": {"this_property": ["r²SCAN single point with electric field gradients, 2 runs (18 atoms, spin-polarised): 40 s (392 k-points) and 68 s (768 k-points) on 16 vCPUs (AMD EPYC).", "r²SCAN single point (18 atoms, 392 k-points, spin-polarised): 43 s on 16 vCPUs (AMD EPYC).", "Together these used 40 vCPU-minutes."]}}